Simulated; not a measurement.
{"material": "amorphous Zr₇₉Hf₂₁ oxide", "family": "amorphous high-κ oxides", "design": {"base": "Zr", "second": "Hf", "second_percent": 21, "third": null, "third_percent": 0, "fourth": null, "fourth_percent": 0, "nitrogen": 0}, "nominal_atomic_percent": {"Hf": 7.0, "O": 66.67, "Zr": 26.33}, "method": "The learned potential PET-MAD-S 1.6 cooled 6 melts of about 100 atoms (starting temperature 3700 to 4100 K) at 80 to 91 K/ps, with its pressure corrected to DFT's, to 45% of their starting temperature, and then to 300 K in a few ps. r²SCAN+rVV10 then relaxed each glass's atoms and volume at 0 K. Springs kept the hot anions from pairing. So fast a quench leaves more disorder than a real glass has, and the composition may really crystallise or unmix. VASP then calculated the cells in r²SCAN+rVV10 at one k-point, without spin. A cell counts as relaxed if no force is over 0.15 eV/Å. A learned potential proposes how the ions follow a strain or a field, and directions in which it slides are pinned. That can leave one cell's modulus a fifth too high. The moduli are Voigt's averages, an upper bound. Neighbours are counted within 1.32 times the cation's usual distance to its three nearest anions, and their means are over the cations. The mean bond length averages each kind of bond's median. The formation energy is from the elements' crystals and molecules, whose runs had their own cutoff and k-meshes, with no correction. The electrons' responses are plain r²SCAN's. The spectrum is of independent electrons on a finer mesh, with the empty bands raised by HSE06's shift. Tauc's line is fitted where α is 30,000 to 200,000 per cm, and no gap is given where it ends well below the cells' lowest transitions. The index is at 633 nm, from ε∞ in a finite field, with that spectrum's dispersion.", "check_against_measurements": {"summary": "Against measurements on dense films and bulk glasses of oxides and oxynitrides, this method's mean error, and its root-mean-square error in a change, were: density 1% low and 5% (45 cases); Young's modulus 18% low and 21% (29 cases); index 1% high and 3% (34 cases); dielectric constant κ 3% low and 37% (76 cases); Tauc gap 13% low and 23% (31 cases, and 1 with no value). Over amorphous materials of all sorts, they were 1% high and 2% for 50 bond lengths, and 1% high and 13% for 53 coordination numbers. No formation energy or thermal conductivity was compared.", "properties": {"density": {"bar": "met", "least_change_taken_as_resolved": "12%"}, "Young's modulus": {"bar": "missed, with an error in a change of 21% (23% among films), against a bar of 11% and 64% for predicting no change", "least_change_taken_as_resolved": "26%"}, "refractive index": {"bar": "missed, with an error in a change of 4.1% among films, against a bar of 3.5% and 19% for predicting no change", "least_change_taken_as_resolved": "7%"}, "dielectric constant κ": {"bar": "missed, with an error in a change of 37% (45% among films), against a bar of 15% and 90% for predicting no change", "least_change_taken_as_resolved": "57%"}, "Tauc gap": {"bar": "missed, with an error in a change of 23%, against a bar of 9% and 39% for predicting no change", "least_change_taken_as_resolved": "26%"}, "mean bond length": {"bar": "missed, with an error in a change of 2.7% among films, against a bar of 2% and 22% for predicting no change", "least_change_taken_as_resolved": "4%"}, "mean coordination number": {"bar": "missed, with an error in a change of 13% (15% among films), against a bar of 10% and 69% for predicting no change", "least_change_taken_as_resolved": "17%"}}}, "known_limit": "In the comparison with measurements, five of nine films with much La or Zr had a calculated κ of 1.6 to 1.8 times the measured one, though two of LaLuO₃ had a third too little. So a rise in κ that comes from adding either may not be real.", "density_g_per_cm3": {"mean": 6.322, "standard_error": 0.128, "cells": 6}, "youngs_modulus_gpa": {"mean": 139.689, "standard_error": 7.22, "cells": 6}, "refractive_index": {"mean": 2.178, "standard_error": 0.029, "cells": 4}, "static_dielectric_constant": {"mean": 23.146, "standard_error": 1.752, "cells": 4}, "tauc_gap_ev": {"mean": 5.062, "standard_error": 0.101, "cells": 4}, "mean_coordination": {"mean": 6.558, "standard_error": 0.098, "cells": 6}, "mean_bond_length_angstrom": {"mean": 2.124, "standard_error": 0.006, "cells": 6}, "formation_energy_ev_per_atom": {"mean": -3.669, "standard_error": 0.011, "cells": 6}, "reuss_lower_bound_on_youngs_modulus_gpa": 130.35, "neighbours": {"Hf": {"O": {"number": 6.595, "median_distance_angstrom": 2.111}}, "O": {"Hf": {"number": 0.696, "median_distance_angstrom": 2.111}, "Zr": {"number": 2.583, "median_distance_angstrom": 2.128}}, "Zr": {"O": {"number": 6.548, "median_distance_angstrom": 2.128}}}, "spectrum": {"note": "Near and below the gap it includes the defect states that so fast a quench leaves.", "photon_energy_ev": [4.1, 4.6, 5.1, 5.6, 6.1, 6.6, 7.1, 7.6, 8.1], "epsilon_2": [0.0, 0.0, 0.053, 0.463, 1.559, 3.33, 4.916, 5.782, 6.011]}, "notes_on_the_results": {"remarks": ["HSE06's highest filled and lowest empty levels at Γ, which may be a defect's, lie 5.02, 5.20, 4.94, 4.94 eV apart in the cells. It puts the six levels on each side of the gap 1.12 eV further apart, on average, than r²SCAN does.", "Tauc's line is fitted to the cells' mean r²SCAN spectrum of independent electrons, raised by that much, where α is 30,000 to 200,000 cm⁻¹. α first reaches 10,000 cm⁻¹ at 5.25 eV and 100,000 cm⁻¹ at 5.90 eV.", "The cells' own indices are 2.216, 2.115, 2.237, 2.144, and those cells' mean density is 6.344 g/cm³."]}, "run_times": ["melt and quench on the learned potential PET-MAD-S 1.6 (with VASP's single points, to correct its pressure), 5 runs (99 atoms): 4,862 to 7,885 s each on 4 vCPUs (AMD EPYC).", "r²SCAN+rVV10 relaxation in VASP, 6 runs (99 to 102 atoms): 267 to 572 s each on 16 vCPUs (AMD EPYC, Intel Xeon).", "r²SCAN response to a field in VASP, 4 runs (99 to 102 atoms): 947 to 2,253 s each on 16 vCPUs (AMD EPYC, Intel Xeon).", "r²SCAN+rVV10 force constants in VASP, 4 runs (99 to 102 atoms): 479 to 822 s each on 16 vCPUs (AMD EPYC, Intel Xeon).", "r²SCAN+rVV10 elastic constants in VASP, 6 runs (99 to 102 atoms): 715 to 1,110 s each on 16 vCPUs (AMD EPYC, Intel Xeon).", "HSE06 levels in VASP, 4 runs (99 to 102 atoms): 163 to 343 s each on 16 vCPUs (AMD EPYC, Intel Xeon).", "r²SCAN optical spectrum in VASP, 4 runs (99 to 102 atoms): 631 to 889 s each on 16 vCPUs (AMD EPYC, Intel Xeon).", "melt and quench on the learned potential PET-MAD-S 1.6 (102 atoms): 3,839 s on 4 vCPUs (Intel Xeon)."]}